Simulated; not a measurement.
{"formula": "Cr2CoIr8", "space_group": "C2/m", "property": "altermagnetism and spin splitting", "method": {"name": "r²SCAN", "program": "dft", "known_error": "Its classing of a given order agreed with a second analysis for all 137 antiferromagnets in our tests, so it is as sure as the calculated order and structure."}, "notes": ["In the calculated order, spins are opposed in all of the Cr–Cr pairs at 2.70 Å and in none of the Co–Cr pairs at 3.76 Å. The real crystal's pattern can be another.", "The values leave out spin–orbit coupling.", "The remaining notes are on the crystal's structure and ground state.", "r²SCAN puts the magnetic metals Cr, Fe and Co too low in energy beside many of their compounds, so one that has been made can seem unstable, most of all where that element is among its competing phases.", "r²SCAN can give a metal moments that are too large, or that the real one lacks, and can choose the wrong order."], "structure": {"cell": {"a": 13.678, "b": 3.806, "c": 6.002, "beta": 105.19}, "sites": [["Cr", "4i", 0.2704, 0, 0.3595], ["Co", "2a", 0, 0, 0], ["Ir", "4i", 0.0938, 0, 0.4555], ["Ir", "4i", 0.1816, 0, 0.9068], ["Ir", "4i", 0.3613, 0, 0.8136], ["Ir", "4i", 0.4545, 0, 0.2706]], "relaxed_in": "r²SCAN", "starting_structure": "a calculated one from the Alexandria database"}, "values": {"is_altermagnet": false, "largest_spin_moment_within_a_sphere_μB": 2.39}, "ground_state": {"method": "r²SCAN", "program": "dft", "energy_above_hull_meV_per_atom": 75, "magnetic_order": "antiferromagnetic"}, "notes_on_the_results": {"notes": ["It isn't an altermagnet, since a translation takes one spin's atoms to the other's, which makes the two spins' bands the same at every k-point. None of the orders that were searched is one."]}}